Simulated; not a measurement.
{"formula": "ScHfGe", "space_group": "P4/nmm", "property": "electric field gradients and quadrupole couplings", "method": {"name": "r²SCAN", "program": "dft", "known_error": "In our tests on 74 crystals, 83 quadrupole couplings of various elements lay typically 10% from the measured ones, and within 25% four times in five, though small ones can be far off."}, "notes": ["The gradients are for atoms at rest. Vzz is the tensor's principal value of largest size. A coupling is the size of eQVzz/h, for the isotope's tabulated quadrupole moment Q (Stone, IAEA, INDC(NDS)-0833, 2021).", "Spin–orbit coupling is left out, which can move the gradients at and beside Hf. In our tests it moved some heavy elements' by next to nothing, and Bi's in Bi₂Se₃ by over half."], "caution": "Some of these results are doubtful; see the notes after them.", "structure": {"origin_choice": 2, "cell": {"a": 4.054, "c": 7.473}, "sites": [["Sc", "2c", 0.25, 0.25, 0.3456], ["Hf", "2a", 0.75, 0.25, 0], ["Ge", "2c", 0.25, 0.25, 0.7238]], "relaxed_in": "r²SCAN", "starting_structure": "a calculated one from the Alexandria database"}, "values": {"sites": {"Sc": {"Vzz_1e21_V_per_m2": -3.41, "asymmetry": 0.0, "Vzz_axis": "along c (towards a neighbouring Ge)", "isotope": "45Sc", "quadrupole_coupling_size_MHz": 18.2, "highest_NQR_line_MHz": 3.89}, "Hf": {"Vzz_1e21_V_per_m2": -2.51, "asymmetry": 0.0, "isotope": "177Hf", "quadrupole_coupling_size_MHz": 204, "highest_NQR_line_MHz": 43.8}, "Ge": {"Vzz_1e21_V_per_m2": -2.12, "asymmetry": 0.0, "isotope": "73Ge", "quadrupole_coupling_size_MHz": 10.0, "highest_NQR_line_MHz": 1.67}}}, "ground_state": {"method": "r²SCAN", "program": "dft", "energy_above_hull_meV_per_atom": 79, "magnetic_order": "none"}, "notes_on_the_results": {"notes": ["At Hf and Ge, a coarser mesh of k-points may change the gradient by up to a quarter, or by 0.04 × 10²¹ V/m² where it is small."]}, "run_times": {"this_property": ["r²SCAN single point with electric field gradients (6 atoms, 3,150 k-points): 22 s on 16 vCPUs (Intel Xeon).", "r²SCAN single point with electric field gradients (6 atoms, 1,452 k-points): 18 s on 4 vCPUs (AMD EPYC).", "Together these used 7.1 vCPU-minutes."]}}